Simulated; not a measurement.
{"material": "amorphous Ga₂₇Sb₁₀Ge₈Te₅₅", "family": "selector and phase-change alloys", "design": {"base": "Te", "second": "Ge", "second_percent": 8, "third": "Ga", "third_percent": 27, "fourth": "Sb", "fourth_percent": 10}, "nominal_atomic_percent": {"Ga": 27.0, "Ge": 8.0, "Sb": 10.0, "Te": 55.0}, "method": "One cell of this glass, which learned potentials quenched from the melt and DFT then relaxed. One cell's values scatter about the glass's. The melts were cooled under a load, which was chosen to bring six trial glasses near their measured densities. So fast a quench leaves more disorder than a real glass has, and the composition may really crystallise or unmix. VASP then calculated the cells in r²SCAN+rVV10 at one k-point, without spin. A cell counts as relaxed if no force is over 0.15 eV/Å. A learned potential proposes how the ions follow a strain or a field, and directions in which it slides are pinned. That can leave one cell's modulus a fifth too high. The moduli are Voigt's averages, an upper bound. Neighbours are counted within 0.4 Å of the sum of their covalent radii but not across four-membered rings, and their means are over the atoms. The mean bond length averages each kind of bond's median. The formation energy is from the elements' crystals and molecules, whose runs had their own cutoff and k-meshes, with no correction. The electrons' responses are plain r²SCAN's. The spectrum is of independent electrons on a finer mesh, with the empty bands raised by HSE06's shift. Tauc's line is fitted where α is 100,000 to 400,000 per cm. The index is at 1550 nm, from that spectrum alone. The index leaves out the defects' absorption, below the Tauc gap or under 0.25 eV in r²SCAN. A nearly gapless cell's index can be a fifth from the others'.", "check_against_measurements": {"summary": "Against measurements on chalcogenide films and glasses, this method's mean error, and its root-mean-square error in a change, were: density 3% low and 4% (32 cases, and 1 with no value); Young's modulus 14% low and 20% (32 cases); index 7% high and 11% (18 cases); dielectric constant κ 4% high and 24% (8 cases, and 2 with no value); Tauc gap 22% low and 29% (27 cases). Over amorphous materials of all sorts, they were 1% high and 2% for 50 bond lengths, and 1% high and 13% for 53 coordination numbers. Between like materials the Tauc gap did no better than predicting no change. There were too few cases to judge dielectric constant κ. No formation energy or thermal conductivity was compared.", "properties": {"density": {"bar": "met", "least_change_taken_as_resolved": "10%"}, "Young's modulus": {"bar": "missed, with an error in a change of 20%, against a bar of 13% and 44% for predicting no change", "least_change_taken_as_resolved": "22%"}, "refractive index": {"bar": "missed, with an error in a change of 11%, against a bar of 3.5% and 22% for predicting no change", "least_change_taken_as_resolved": "13%"}, "mean bond length": {"bar": "missed, with an error in a change of 2.7% among films, against a bar of 2% and 22% for predicting no change", "least_change_taken_as_resolved": "4%"}, "mean coordination number": {"bar": "missed, with an error in a change of 13% (15% among films), against a bar of 10% and 69% for predicting no change", "least_change_taken_as_resolved": "17%"}}, "failed": {"Tauc gap, between like materials": "an error in a change of 29%, against a bar of 9% and 24% for predicting no change"}}, "atoms_in_the_cell": {"Ga": 26, "Ge": 8, "Sb": 10, "Te": 54}, "density_g_per_cm3": 5.521, "youngs_modulus_gpa": 28.344, "mean_coordination": 3.102, "mean_bond_length_angstrom": 2.727, "formation_energy_ev_per_atom": -0.173, "static_dielectric_constant": 25.433, "refractive_index": 4.055, "tauc_gap_ev": 0.783, "bulk_modulus_gpa": 21.062, "shear_modulus_gpa": 11.109, "electronic_dielectric_constant": 13.616, "hse06_gap_between_levels_at_gamma_ev": 0.789, "failures": [], "structure_from_the_learned_potential": {"cubic_cell_side_angstrom": 14.643, "positions_angstrom": {"Ga": [[4.887, 9.57, 12.928], [11.66, 11.665, 1.606], [9.66, 0.09, 8.1], [1.352, 2.199, 10.569], [8.017, 13.293, 1.56], [1.699, 2.316, 3.914], [11.818, 6.106, 7.585], [12.625, 3.065, 2.837], [8.002, 5.608, 2.862], [3.101, 1.338, 8.065], [10.043, 13.043, 5.253], [13.555, 5.346, 0.262], [5.637, 6.052, 12.19], [9.698, 12.868, 12.656], [4.654, 8.853, 5.634], [1.521, 11.578, 12.994], [1.492, 10.304, 5.198], [6.84, 7.996, 0.859], [4.729, 2.104, 11.567], [13.239, 11.326, 10.677], [11.291, 7.468, 1.423], [6.863, 11.541, 7.564], [12.43, 3.123, 9.171], [4.696, 14.557, 2.237], [12.607, 9.114, 13.278], [0.61, 13.067, 2.131]], "Ge": [[5.647, 13.704, 7.131], [11.932, 9.723, 6.627], [0.298, 8.805, 8.333], [6.844, 0.789, 10.877], [4.622, 7.448, 8.968], [3.257, 13.42, 5.787], [10.137, 2.509, 2.693], [1.163, 12.972, 9.406]], "Sb": [[1.86, 3.232, 0.007], [2.231, 6.391, 5.115], [7.33, 2.006, 0.169], [8.245, 1.793, 4.515], [10.978, 0.617, 12.528], [9.028, 6.319, 10.673], [14.309, 6.298, 11.217], [1.239, 6.215, 8.76], [8.161, 7.546, 6.773], [9.119, 8.831, 9.183]], "Te": [[2.518, 0.929, 12.571], [7.118, 9.862, 5.391], [3.7, 1.578, 5.531], [3.57, 7.567, 11.769], [1.175, 6.057, 13.827], [10.887, 0.819, 5.901], [9.25, 4.264, 0.937], [7.383, 7.952, 12.872], [8.811, 2.316, 11.928], [3.156, 10.273, 7.301], [14.456, 13.326, 11.901], [9.547, 12.103, 7.752], [1.892, 11.23, 0.862], [13.502, 11.898, 8.2], [13.977, 4.562, 7.33], [0.533, 12.729, 4.785], [11.48, 11.214, 4.205], [3.499, 3.513, 9.616], [8.566, 4.556, 5.152], [4.894, 6.26, 6.116], [4.354, 12.387, 3.624], [14.202, 8.524, 5.721], [11.722, 0.51, 9.684], [13.791, 3.419, 11.426], [6.341, 9.643, 9.469], [5.932, 13.839, 0.035], [11.559, 6.63, 13.514], [7.456, 12.892, 11.268], [3.756, 11.562, 11.679], [10.933, 10.615, 11.739], [7.285, 1.166, 8.237], [12.324, 8.06, 9.225], [10.745, 7.383, 5.534], [13.089, 9.459, 1.196], [2.312, 4.589, 2.801], [4.225, 14.011, 9.348], [9.814, 0.544, 0.938], [9.311, 11.399, 0.32], [2.159, 0.677, 1.821], [5.874, 2.26, 2.727], [12.917, 5.809, 2.802], [6.491, 5.409, 9.741], [13.947, 1.846, 4.697], [10.138, 4.36, 8.615], [2.961, 8.729, 3.536], [8.988, 8.116, 2.462], [0.535, 0.834, 8.438], [0.163, 9.405, 11.823], [5.372, 10.095, 0.762], [12.991, 13.796, 1.062], [5.076, 3.88, 13.563], [5.616, 6.058, 2.009], [7.696, 13.242, 4.127], [13.555, 2.684, 0.332]]}}, "structure_relaxed_by_dft": {"cubic_cell_side_angstrom": 14.672, "positions_angstrom": {"Ga": [[5.007, 9.571, 13.083], [11.658, 11.745, 1.635], [9.68, 14.572, 8.187], [1.386, 2.095, 10.599], [8.005, 13.38, 1.618], [1.72, 2.314, 3.858], [12.097, 6.011, 7.661], [12.664, 3.175, 2.845], [7.903, 5.686, 2.93], [3.123, 1.325, 8.046], [10.053, 13.02, 5.194], [13.515, 5.495, 0.244], [5.734, 6.034, 12.211], [9.7, 12.936, 12.796], [4.374, 8.652, 5.722], [1.544, 11.518, 12.959], [1.478, 10.495, 5.112], [6.888, 8.129, 0.936], [4.772, 2.127, 11.574], [13.27, 11.422, 10.693], [11.265, 7.601, 1.453], [6.86, 11.445, 7.537], [12.69, 2.579, 8.649], [4.73, 14.67, 2.159], [12.639, 9.185, 13.303], [0.595, 13.06, 2.048]], "Ge": [[5.672, 13.643, 7.124], [11.864, 9.609, 6.671], [0.386, 9.042, 8.418], [6.867, 0.756, 10.886], [4.747, 7.679, 9.18], [3.337, 13.595, 5.759], [10.184, 2.582, 2.821], [1.262, 12.87, 9.335]], "Sb": [[1.724, 3.202, 14.641], [1.645, 6.46, 4.735], [7.408, 2.102, 0.194], [8.273, 1.839, 4.605], [11.013, 0.612, 12.627], [9.163, 6.215, 10.553], [14.314, 6.078, 11.253], [1.485, 6.418, 9.048], [8.26, 7.418, 6.966], [9.214, 8.852, 9.28]], "Te": [[2.66, 0.816, 12.511], [6.907, 9.582, 5.509], [3.763, 1.73, 5.525], [3.655, 7.591, 11.765], [1.122, 6.146, 13.801], [10.977, 0.693, 6.02], [9.29, 4.372, 1.085], [7.386, 7.994, 12.979], [8.843, 2.269, 11.962], [3.091, 10.432, 7.239], [14.626, 13.362, 11.856], [9.518, 11.969, 7.663], [1.903, 11.23, 0.805], [13.543, 11.813, 8.165], [14.517, 4.871, 7.33], [0.497, 12.895, 4.694], [11.509, 11.176, 4.167], [3.492, 3.487, 9.621], [8.078, 4.573, 5.264], [4.024, 6.082, 6.202], [4.306, 12.523, 3.539], [14.297, 8.699, 5.773], [11.633, 0.041, 9.917], [13.802, 3.241, 11.269], [6.49, 9.789, 9.682], [6.002, 13.991, 14.63], [11.499, 6.745, 13.574], [7.553, 12.919, 11.277], [3.852, 11.523, 11.756], [11.0, 10.74, 11.815], [7.317, 1.051, 8.218], [12.388, 8.148, 9.157], [10.797, 7.203, 5.613], [13.124, 9.525, 1.192], [2.416, 4.478, 2.537], [4.201, 13.976, 9.316], [9.827, 0.601, 1.067], [9.301, 11.448, 0.368], [2.129, 0.693, 1.736], [5.932, 2.283, 2.773], [12.937, 5.935, 2.809], [6.536, 5.478, 9.718], [13.997, 2.076, 4.76], [10.395, 4.323, 8.726], [2.874, 8.845, 3.475], [9.001, 8.176, 2.618], [0.575, 0.709, 8.412], [0.126, 9.408, 11.79], [5.462, 10.26, 0.864], [13.042, 13.828, 0.955], [5.1, 3.879, 13.592], [5.55, 6.251, 2.059], [7.653, 13.218, 4.175], [13.43, 2.83, 0.278]]}}, "run_times": ["melt and quench on a learned NEP in LAMMPS, and an anneal on PET-MAD-S 1.6, 6 runs (98 to 102 atoms): 776 to 855 s each on 4 vCPUs (AMD EPYC).", "r²SCAN+rVV10 relaxation in VASP, 6 runs (98 to 102 atoms): 441 to 1,586 s each on 16 vCPUs (AMD EPYC, Intel Xeon).", "r²SCAN response to a field in VASP, 4 runs (98 to 102 atoms): 1,695 to 4,295 s each on 16 vCPUs (AMD EPYC).", "r²SCAN+rVV10 force constants in VASP, 4 runs (98 to 102 atoms): 417 to 850 s each on 16 vCPUs (AMD EPYC, Intel Xeon).", "r²SCAN+rVV10 elastic constants in VASP, 6 runs (98 to 102 atoms): 720 to 964 s each on 16 vCPUs (AMD EPYC, Intel Xeon).", "HSE06 levels in VASP, 4 runs (98 to 102 atoms): 94 to 205 s each on 16 vCPUs (AMD EPYC, Intel Xeon).", "r²SCAN optical spectrum in VASP, 4 runs (98 to 102 atoms): 480 to 799 s each on 16 vCPUs (AMD EPYC)."]}